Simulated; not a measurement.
{"formula": "Cr2WO6", "space_group": "P4_2/mnm", "property": "magnetocrystalline anisotropy and orbital moments", "method": {"name": "r²SCAN with spin–orbit coupling, in the projected form, by second variation, without the spins' canting", "program": "dft", "known_error": "On insulators with first-row d³ or high-spin d⁵ ions in our tests, it missed the measured anisotropy by up to 0.35 meV per magnetic atom. On eight of those in the DFT code, second variation missed by up to 0.13 meV, which was half of that crystal's measured value, and gave the wrong sign for one with a tiny anisotropy. r²SCAN has no unique form for spins that can tilt. On 60 random magnets with small cells, in the DFT code but with older PAW data and coarser k-meshes, the spin–orbit part in its multicollinear form, which we trust less, differed from the projected form's by a median of 21%, and had the other sign for 6."}, "notes": ["In the calculated order, spins are opposed in all of the Cr–Cr pairs at 2.93 Å and in none at 3.58 Å. The real crystal's pattern can be another.", "Spin–orbit coupling is added to the collinear state by second variation. In r²SCAN the spin moments within atomic spheres are Cr ±2.37 μB. This calculation leaves out the U, so its moments and gap differ from the ground state's. Without spin–orbit coupling, and on a rough k-mesh, the gap is about 1.3 eV.", "With so heavy an element, second variation can be a third off a self-consistent result.", "The anisotropy is for 0 K, and includes the dipolar energy. We haven't tested the orbital moments against measurements.", "The remaining notes are on the crystal's structure and ground state.", "In our tests on oxides, the gap in r²SCAN with a U missed measured ones by 0.5 eV on average, and was about as often too wide as too narrow.", "r²SCAN+U can choose the wrong magnetic order, or give one to a crystal that really has none."], "caution": "Some of these results are doubtful; see the notes after them.", "structure": {"cell": {"a": 4.587, "c": 8.892}, "sites": [["Cr", "4e", 0, 0, 0.3351], ["W", "2a", 0, 0, 0], ["O", "4f", 0.2989, 0.2989, 0], ["O", "8j", 0.3048, 0.3048, 0.3396]], "relaxed_in": "r²SCAN+U (U = 1 eV on Cr and 3 eV on W)", "starting_structure": "a measured one from the Crystallography Open Database"}, "values": {"anisotropy_constant_MJ_per_m3": -0.027, "anisotropy_energy_meV_per_magnetic_atom": -0.0079, "easy_plane_at_right_angles_to": "c", "direction_is_clear_of_the_known_error": false, "orbital_moments_μB": {"spins along c": {"Cr": -0.027}, "spins along a": {"Cr": -0.027}}}, "ground_state": {"method": "r²SCAN+U", "program": "dft", "energy_above_hull_meV_per_atom": 0, "magnetic_order": "antiferromagnetic"}, "notes_on_the_results": {"notes": ["The spins come out lying in the plane at right angles to c. Along c they cost 0.0079 meV per magnetic atom more, so K = −0.0270 MJ/m³, to within about 0.0089 from the k-points and their smearing. K is less than semilocal functionals usually miss by in an insulator, so which direction is easier isn't settled.", "In meV per magnetic atom, the energy along a less that along c is made of +0.061 from spin–orbit coupling in second variation and −0.069 from the dipolar fields between the atoms (without a sample's shape). Half the change in each element's spin–orbit energy is Cr +0.018, W +0.044, O +0.002. That splits what two elements cause together equally between them, and would add up to the first part if second order were exact.", "Orbital moments are means over a site's atoms, projected on orthogonalised (Löwdin) atomic orbitals, in second variation, and positive where parallel to the atom's spin.", "The dipolar part is summed over the spin density of the run without spin–orbit coupling. It leaves out each atom's field on itself, taking an atom to be all the points that lie nearest to it. With touching spheres as the atoms, it would be −0.073 meV per magnetic atom, in place of −0.069.", "In its projected form, r²SCAN sees the spin density only along the direction that is being tested, so a tilt of the spins away from that direction has no exchange field. Symmetry lets the spins cant when they lie along some of these directions. The projected form leaves out the energy of that canting, which can exceed the whole anisotropy, and reverse its sign. Second variation in the multicollinear form, which includes canting but can also give an ion a false anisotropy, above all one of spin ½, would make the whole energy along a less that along c +0.0067 meV per magnetic atom, in place of −0.0079, and c the easiest direction.", "The finest k-mesh has 600 points, with a smearing of 0.05 eV. The directions are compared by their free energies at that smearing. The PAW data and the cutoff, of 594 eV, are the defaults of the DFT code."]}, "run_times": {"this_property": ["r²SCAN single point (18 atoms, 75 k-points, spin-polarised): 40 s on 4 vCPUs (Intel Xeon).", "NumPy and SciPy, dipolar sum over the spin density: 22 s on 4 vCPUs (Intel Xeon).", "r²SCAN single point with force-theorem magnetic anisotropy, continued from the converged state, 2 runs (18 atoms, 75 k-points, 600-point k-mesh for the non-self-consistent bands, spin-polarised): 4.0 to 5.5 min each on 4 vCPUs (Intel Xeon).", "Together these used 42 vCPU-minutes."]}}